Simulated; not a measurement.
{"formula": "Sr3Mg4Sn4", "space_group": "Immm", "property": "Bader charges", "method": {"name": "r²SCAN, with Bader's analysis of the density", "program": "our DFT code", "known_error": "In our tests on over 100 crystals, our DFT code's and VASP's mean charges of an element differed by 0.01 e in the median, and by about 0.3 e at most, in perchlorates, where our DFT code's match a calculation with all the electrons."}, "notes": ["Sites are numbered by element in the order of the structure's list, and are given only where an element's atoms differ by 0.05 e or more.", "A Bader charge is not an oxidation state: in a salt it's usually smaller, and in an alloy it also counts how the atoms share the space.", "Our own script averages the atoms' charges, and gives any maximum of the density on a bond between two like atoms of a non-metal or metalloid to those atoms.", "Electrons between the atoms, as in an electride, count as an atom's unless the density has a maximum there.", "The values leave out spin–orbit coupling."], "values": {"mean_charges_e": {"Sr": 1.34, "Mg": 1.42, "Sn": -2.42}, "charges_of_unlike_sites_e": {"Sr1": 1.38, "Sr2": 1.32, "Sn1": -1.98, "Sn2": -2.87}, "mean_basin_volumes_Å3": {"Sr": 21.4, "Mg": 8.8, "Sn": 53.2}}, "structure": {"cell": {"a": 4.917, "b": 7.83, "c": 16.22}, "sites": [["Sr", "2a", 0, 0, 0], ["Sr", "4j", 0.5, 0, 0.381], ["Mg", "8l", 0, 0.3023, 0.3284], ["Sn", "4h", 0, 0.1888, 0.5], ["Sn", "4i", 0, 0, 0.2182]], "relaxed_in": "r²SCAN", "starting_structure": "a calculated one from the Alexandria database"}, "ground_state": {"method": "r²SCAN", "program": "our DFT code", "energy_above_hull_meV_per_atom": 0, "magnetic_order": "none"}, "run_times": {"this_property": ["Our DFT code, r²SCAN single point with Bader charges (11 atoms, 320 k-points): 16 s on 16 vCPUs (AMD EPYC)."]}}